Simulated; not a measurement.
{"formula": "Y3AuN", "space_group": "Cmcm", "property": "magnetic moments under pressure", "method": {"name": "r²SCAN, from cells of slightly less and more volume with the shape and atoms relaxed, at 0 K", "program": "dft", "known_error": "In our tests of r²SCAN on three strongly magnetic metals, the net moment's fall with pressure was within 12% of the measured one in two of them, but three times too small in YFe₂, and in 29 crystals whose d ln m/d ln V was 1 or more, another meta-GGA found no magnetic order in half, and typically differed by a factor of two in the rest."}, "notes": ["The values leave out spin–orbit coupling.", "The remaining notes are on the crystal's structure and ground state.", "r²SCAN can give a metal moments that are too large, or that the real one lacks, and can choose the wrong order."], "values": {"log_moment_slope_with_log_volume": 1.19, "hydrostatic_bulk_modulus_GPa": 92.9}, "structure": {"cell": {"a": 3.586, "b": 12.611, "c": 9.512}, "sites": [["Y", "4c", 0, 0.0581, 0.25], ["Y", "8f", 0, 0.3752, 0.0581], ["Au", "4c", 0, 0.7484, 0.25], ["N", "4a", 0, 0, 0]], "relaxed_in": "r²SCAN", "starting_structure": "a calculated one from the Alexandria database"}, "ground_state": {"method": "r²SCAN", "program": "dft", "energy_above_hull_meV_per_atom": 64, "magnetic_order": "ferromagnetic", "kind_of_order_is_decided_in_this_method": false}, "notes_on_the_results": {"notes": ["With 2% less and more volume (steps of 0.02 in ln V), and the shape and atoms relaxed, in the same magnetic order, the pressure changes by +1.93 and −1.78 GPa, which is a bulk modulus of 92.9 GPa. Each 1% of volume changes a by 0.28%, b by 0.35% and c by 0.36%.", "The integral of the spin density's size, which is 0.25 μB per atom, changes by −2.79% when squeezed and by +1.98% when stretched, so d ln m/d ln V is 1.19. The net moment changes by −0.038 and +0.027 μB per formula unit."]}, "run_times": {"this_property": ["r²SCAN relaxation in a fixed cell, 8 runs (10 atoms, 432 k-points, spin-polarised): from 19 s (2 steps) to 2.1 min (4 steps) on 16 vCPUs, summing to 6.2 min."]}}